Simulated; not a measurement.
{"formula": "BaSnO3", "space_group": "Pm-3m", "property": "thermal expansion", "method": {"name": "the quasi-harmonic approximation to first order (Grüneisen's relation), by finite displacements in r²SCAN", "program": "The DFT code for the forces and stresses, with our own scripts for the phonons and their sums", "known_error": "In our test of r²SCAN on 31 insulators without moments, mostly simple and all bonded in three dimensions, the mean coefficient near 300 K was typically 9% from the measured one, and nine in ten were within 20%."}, "notes": ["The phonons are frozen waves at one special wavevector, in a supercell of 20 atoms, with the crystal pulled and pushed by up to 0.8%.", "The modes and the stiffness are kept as at 0 K, so above 300 K a real crystal's coefficient usually rises further than these do.", "The full quasi-harmonic approximation, which lets the crystal soften as it swells, tends to overshoot in insulators. Here it takes each frequency as a straight line in the strain, which raised its value by 1 to 8% in our test on seven cubic crystals.", "In our test, a finer set of wavevectors typically moved the Grüneisen parameter of a group of modes by under 0.1, but by up to 0.4, and its mean frequency by up to 6%.", "Left out are defects, melting and other changes of phase, and any anharmonicity beyond the modes' shift with strain.", "A mean coefficient is over the directions, and at one temperature unless a range is named. The bulk moduli are Reuss's bound. Those at 0 and 300 K are the static lattice's at those temperatures' volumes, so they have only the softening that comes from swelling. The modes are grouped by frequency, and their Grüneisen parameters are weighted by heat capacity. Those, the thermal pressures and any compliances are at the volume of 0 K with zero-point motion, and the mean coefficient is the thermal pressure over three times the modulus there.", "The values leave out spin–orbit coupling.", "The remaining notes are on the crystal's structure and ground state.", "The gap of an oxide of Zn, Cd, In or tetravalent Sn in r²SCAN is often half the real one."], "values": {"mean_linear_expansion_at_300_K_1e-6_per_K": 9.0, "mean_linear_expansion_by_temperature_1e-6_per_K": {"100 K": 4.9, "200 K": 7.6, "300 K": 9.0, "400 K": 9.7, "500 K": 10.1, "700 K": 10.5, "1000 K": 10.7, "1300 K": 10.8}, "mean_linear_expansion_from_300_to_1000_K_1e-6_per_K": 10.3, "fully_quasi_harmonic_expansion_at_300_K_1e-6_per_K": 9.5, "mean_gruneisen_parameter_at_300_K": 1.72, "mean_frequency_by_third_of_the_modes_cm-1": {"lowest": 123, "middle": 235, "highest": 507}, "gruneisen_parameter_by_third_of_the_modes": {"lowest": 2.2, "middle": 1.1, "highest": 1.7}, "part_of_mean_expansion_by_third_of_the_modes_1e-6_per_K": {"lowest": 4.6, "middle": 2.2, "highest": 2.2}, "thermal_pressure_at_300_K_MPa_per_K": 4.2, "zero_point_swelling_percent_of_volume": 0.69, "volume_at_300_K_Å3_per_atom": 14.27, "density_at_300_K_g_per_cm3": 7.07, "static_bulk_modulus_GPa": 158, "bulk_modulus_at_0_K_GPa": 154, "bulk_modulus_at_300_K_GPa": 151, "heat_capacity_at_constant_pressure_at_300_K_J_per_K_mol_atoms": 21.0, "specific_heat_at_300_K_J_per_g_K": 0.346}, "measured": ["The measured bulk modulus is 176 GPa, at room temperature, by x-ray diffraction under pressure, on a powder (Phelan et al., Journal of Solid State Chemistry, 2018).", "Measured: bulk modulus 178 GPa (cubic perovskite, powder, high-pressure x-ray diffraction).", "Measured: bulk modulus 145.8 GPa (polycrystal, 95% dense, ultrasonic pulse-echo).", "Measured: bulk modulus 146 GPa (cubic, ceramic).", "Measured: density 7.24 g/cm³ (cubic, 298 K).", "Measured: density 7.238 g/cm³.", "Measured: linear thermal expansion coefficient 9.3 10⁻⁶/K (cubic, ceramic, 300 to 1773 K, about 95% dense, dilatometry).", "Measured: linear thermal expansion coefficient 9.3 10⁻⁶/K (cubic, ceramic, 273 to 593 K).", "Measured: volume 13.87 Å³/atom (diffraction)."], "structure": {"cell": {"a": 4.131}, "sites": [["Ba", "1a", 0, 0, 0], ["Sn", "1b", 0.5, 0.5, 0.5], ["O", "3c", 0, 0.5, 0.5]], "relaxed_in": "r²SCAN", "starting_structure": "a measured one from the Crystallography Open Database"}, "ground_state": {"method": "r²SCAN", "program": "dft", "energy_above_hull_meV_per_atom": 0, "magnetic_order": "none"}, "notes_on_the_results": {"notes": ["The wavevectors were chosen by the learned potentials PET-MAD and PET-OMat, which give 8.9 and 11.5 × 10⁻⁶/K for the mean coefficient, on structures that the potentials relaxed and DFT didn't. In our tests such a set typically missed a denser one's mean coefficient by 1%, and one time in ten by 4%.", "No mode at these wavevectors has a negative Grüneisen parameter.", "In DFT the crystal passes our test of stability at the wavevectors that give these numbers, near the volume that zero-point motion gives it. It is stable throughout the zone in the learned potentials PET-OMAD, PET-MAD and PET-OMat, on structures that the potentials relaxed and DFT didn't.", "A separate calculation of its harmonic spectrum, by frozen waves, found no imaginary mode at its own wavevectors."]}, "run_times": {"this_property": ["The learned potential PET-OMAD, relaxation, and quasi-harmonic phonons in supercells (5-atom unit cell): 29 s on 4 vCPUs (AMD EPYC).", "The learned potential PET-MAD, relaxation, and quasi-harmonic phonons in supercells (5-atom unit cell): 50 s on 4 vCPUs (AMD EPYC).", "The learned potential PET-OMat, relaxation, and quasi-harmonic phonons in supercells (5-atom unit cell): 30 s on 4 vCPUs (AMD EPYC).", "r²SCAN single point, 6 runs (5 atoms, 500 k-points): 4 to 13 s each on 4 vCPUs (Intel Xeon), summing to 46 s.", "r²SCAN single point, 4 runs (20 atoms, 96 k-points): 15 to 21 s each on 16 vCPUs (Intel Xeon), summing to 72 s.", "Together these used 30 vCPU-minutes."]}}